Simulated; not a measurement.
{"formula": "Sr4Pd4O11", "space_group": "Pm", "property": "spontaneous polarisation and its reversal", "method": {"name": "r²SCAN, with a search for a non-polar structure from which the Berry phase could be followed, at 0 K", "program": "The DFT code, with our own scripts for that search", "known_error": "In our tests on eight crystals a second program repeated the reference's energy within about 4 meV per atom, but those references all had sound paths to their crystals, and lay less than 200 meV per atom above them."}, "notes": ["The reference was relaxed with its symmetry held, and is given with its own axes, origin and order of sites.", "The search went on to far references, which take a large shear, or a shift of over 1.2 Å for some atom or 0.56 Å as a root mean square.", "Of two far references that were found, DFT was given only the one that a learned potential, PET-OMat, chose after relaxing each itself. No value here is the potential's.", "References were sought only in the crystal's primitive cell. An antipolar order that needs a larger cell wasn't tried, and could lie far lower, even below the crystal."], "caution": "The crystal's structure or ground state is in some doubt; see the notes after the results.", "values": {"spontaneous_polarisation_μC_per_cm2": null, "switching_barrier_upper_bound_meV_per_atom": null, "polar_well_depth_upper_bound_meV_per_atom": 27.4, "ideal_switching_field_upper_bound_MV_per_cm": null, "reference_energy_above_the_crystal_meV_per_atom": 27.4, "reference_structure": {"space_group": "P4/m", "cell": {"a": 5.509, "c": 8.225}, "sites": [["Sr", "2e", 0, 0.5, 0], ["Sr", "2f", 0, 0.5, 0.5], ["Pd", "2g", 0, 0, 0.2516], ["Pd", "2h", 0.5, 0.5, 0.2489], ["O", "1a", 0, 0, 0], ["O", "1b", 0, 0, 0.5], ["O", "1c", 0.5, 0.5, 0], ["O", "8l", 0.1926, 0.31, 0.2606]]}}, "structure": {"cell": {"a": 5.531, "b": 7.998, "c": 5.599, "beta": 90.17}, "sites": [["Sr", "1a", 0, 0, 0], ["Sr", "1a", 0.4767, 0, 0.5019], ["Sr", "1b", -0.0009, 0.5, 0.9161], ["Sr", "1b", 0.5148, 0.5, 0.408], ["Pd", "2c", 0.4968, 0.2526, 0.9567], ["Pd", "2c", 0.9938, 0.2527, 0.4589], ["O", "1a", 0.5376, 0, 0.9615], ["O", "1a", 0.9166, 0, 0.4513], ["O", "1b", 0.0797, 0.5, 0.4671], ["O", "2c", 0.1934, 0.2228, 0.7591], ["O", "2c", 0.2945, 0.2249, 0.2581], ["O", "2c", 0.7022, 0.301, 0.6733], ["O", "2c", 0.7871, 0.2984, 0.1639]], "relaxed_in": "r²SCAN", "starting_structure": "a calculated one from the Open Quantum Materials Database"}, "ground_state": {"method": "r²SCAN", "program": "dft", "energy_above_hull_meV_per_atom": 93, "magnetic_order": "none"}, "notes_on_the_results": {"notes": ["No polarisation or barrier is given. The reference is a non-polar structure halfway to the reversed crystal, but it has no gap, or one under 0.15 eV, in r²SCAN (whose gaps are usually too narrow). Each atom is taken straight to a nearby place of its kind in the reversed copy, so routes on which a group turns far, and most on which layers slide, aren't tried.", "A far one, in space group Cmmm, lies 153 meV per atom above the crystal. It gives no polarisation, since it has no gap, or one under 0.15 eV, in r²SCAN (whose gaps are usually too narrow).", "The remaining notes are on the crystal's structure and ground state.", "In r²SCAN, a gap as narrow as this crystal's is often half the real one, or less."]}, "run_times": {"this_property": ["r²SCAN relaxation, 11 runs (19 atoms): from 20 s (392 k-points, 6 steps) to 1.9 min (350 k-points, 4 steps) on 16 vCPUs, summing to 10 min.", "r²SCAN single point, 2 runs (19 atoms, 392 k-points): 9 to 20 s each on 16 vCPUs.", "The learned potential PET-OMat, screening of polarisation-switching paths (19 atoms, 2 paths): 26 s on 4 vCPUs (AMD EPYC).", "Together these used 2.8 vCPU-hours."]}}